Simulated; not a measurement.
{"formula": "GeO2", "space_group": "P4_2/mnm", "property": "large polarons", "method": {"name": "r²SCAN, by Fröhlich's model and Feynman's solution of it, from the band masses, the Born charges and the vibrations at Γ", "program": "dft", "known_error": "In our tests on six simple semiconductors and halides, the electrons' coupling lay within 20% of the value that follows from measurements in five (listed by Devreese, arXiv:cond-mat/0004497) and was half of it in CuCl (whose measured phonon we took from memory), and holes, edges of d or f bands and compounds of Pb, Bi or Po weren't tested."}, "notes": ["Masses are in electron masses, at the polar phonons' energy from each band edge, and α is the Fröhlich coupling. The model leaves out short-range forces, which can trap a carrier whatever its α.", "The remaining notes are on the crystal's structure and ground state.", "The gap in r²SCAN is typically 20 to 30% too narrow, by our tests."], "caution": "Some of these results are doubtful; see the notes after them.", "structure": {"cell": {"a": 4.411, "c": 2.87}, "sites": [["Ge", "2a", 0, 0, 0], ["O", "4f", 0.306, 0.306, 0]], "relaxed_in": "r²SCAN", "starting_structure": "a measured one from the Crystallography Open Database"}, "values": {"electron_frohlich_coupling": 1.13, "electron_polaron_binding_meV": 99, "electron_polaron_mass_m_e": 0.33, "hole_frohlich_coupling": 2.52, "hole_polaron_binding_meV": 227, "hole_polaron_mass_m_e": 2.3, "mean_longitudinal_polar_phonon_meV": 87}, "ground_state": {"method": "r²SCAN", "program": "dft", "energy_above_hull_meV_per_atom": 0, "magnetic_order": "none"}, "notes_on_the_results": {"notes": ["ε∞ is 4.01 and ε₀ is 12.9, and 1/ε∞ − 1/ε₀, as a mean over directions, is 0.171. The longitudinal polar modes that screen most lie between 55 and 102 meV.", "Electrons, at Γ: the conductivity mass is 0.27, and α uses ⟨√m⟩² = 0.27. Summed over the polar modes, α is 1.13, and with a mean phonon of 87 meV the length √(ħ/2mω) is 12.8 Å. The polaron is bound by 98.9 meV, and its mass is 0.33.", "Holes, at Γ: the conductivity mass is 1.4, and α uses ⟨√m⟩² = 1.4. Summed over the polar modes, α is 2.52, and with a mean phonon of 87 meV the length √(ħ/2mω) is 5.7 Å. That is only a few atomic spacings, so the model's values are rough, and the carrier may well trap itself and hop. The polaron is bound by 227 meV, and its mass is 2.3."]}, "run_times": {"this_property": ["r²SCAN DFPT Γ-point phonons, permittivity and Born charges with their ground state (6 atoms, 250 k-points, 360-point k-mesh for the field's response in a reduced basis): 1.7 min on 4 vCPUs (AMD EPYC).", "r²SCAN single point with band energies (6 atoms, 160 k-points, bands at 49 k-points): 2 s on 4 vCPUs (AMD EPYC).", "Together these used 6.9 vCPU-minutes."]}}